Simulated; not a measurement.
{"formula": "V(OH)Cl", "space_group": "R3m", "property": "electric field gradients and quadrupole couplings", "method": {"name": "r²SCAN+U+rVV10 (U = 1 eV on V)", "program": "dft", "known_error": "In our tests on 74 crystals, none a known magnet or with a U, 83 quadrupole couplings lay typically 10% from the measured ones, but small ones can be far off, and in four salts with nearly degenerate d orbitals Fe's Mössbauer splittings were mostly 1.6 to 3 times too large."}, "notes": ["The gradients are for atoms at rest. Vzz is the tensor's principal value of largest size. A coupling is the size of eQVzz/h, for the isotope's tabulated quadrupole moment Q (Stone, IAEA, INDC(NDS)-0833, 2021).", "The gradients are those of the magnetic state, whose order, uneven filling of the orbitals or slight distortion can give a site a gradient or an asymmetry that the structure's symmetry forbids. Where it makes a site's atoms differ, the largest is given. An NQR line leaves out the hyperfine field of that order, which would split it.", "Our tests had no ²H. Where water or a CH₃, NH₃ or NH₄ group turns, a measured coupling is an average, and can be far smaller.", "The remaining notes are on the crystal's structure and ground state.", "In our tests on oxides, the gap in r²SCAN with a U missed measured ones by 0.5 eV on average, and was about as often too wide as too narrow.", "r²SCAN+U+rVV10 can choose the wrong magnetic order, or give one to a crystal that really has none."], "caution": "The crystal's structure or ground state is in some doubt; see the notes after the results.", "values": {"sites": {"V": {"Vzz_1e21_V_per_m2": 0.63, "asymmetry": 0.44, "isotope": "51V", "quadrupole_coupling_size_MHz": 0.791, "highest_NQR_line_MHz": 0.166}, "O": {"Vzz_1e21_V_per_m2": 10.7, "asymmetry": 0.02, "isotope": "17O", "quadrupole_coupling_size_MHz": 6.62, "highest_NQR_line_MHz": 1.99}, "H": {"Vzz_1e21_V_per_m2": 4.27, "asymmetry": 0.0, "isotope": "2H", "quadrupole_coupling_size_MHz": 0.295, "highest_NQR_line_MHz": 0.221}, "Cl": {"Vzz_1e21_V_per_m2": 2.82, "asymmetry": 0.14, "Vzz_axis": "along c", "isotope": "35Cl", "quadrupole_coupling_size_MHz": 5.57, "highest_NQR_line_MHz": 2.79}}}, "structure": {"cell": {"a": 3.378, "c": 15.843}, "sites": [["V", "3a", 0, 0, 0], ["O", "3a", 0, 0, 0.2751], ["H", "3a", 0, 0, 0.2141], ["Cl", "3a", 0, 0, 0.765]], "relaxed_in": "r²SCAN+U+rVV10 (U = 1 eV on V)", "starting_structure": "a calculated one from the Alexandria database"}, "ground_state": {"method": "r²SCAN+U+rVV10", "program": "dft", "energy_above_hull_meV_per_atom": 42, "magnetic_order": "antiferromagnetic"}, "notes_on_the_results": {"notes": ["Among the atoms of Cl, Vzz lies along 2 different directions.", "By Löwdin's projections, Cl's p orbital along the axis of Vzz holds 1.83 electrons, and the two across it 1.86 each on average. These counts move charge from anions to cations, so they compare only between sites with like neighbours, and to about 0.03 electron. In our tests an imbalance of under 0.2 electron followed the gradient poorly.", "The remaining notes are on the crystal's structure and ground state.", "A non-collinear magnetic order, of which none was calculated, is likely to be lower.", "In its magnetic order, a distortion strains the crystal by up to 0.5% and shifts atoms by up to 0.04 Å, which is averaged out in the structure that is given."]}, "run_times": {"this_property": ["r²SCAN+U+rVV10 single point with electric field gradients (16 atoms, 216 k-points, spin-polarised): 14 s on 16 vCPUs (AMD EPYC).", "r²SCAN+U+rVV10 single point (16 atoms, 216 k-points, spin-polarised): 38 s on 16 vCPUs (Intel Xeon).", "Together these used 14 vCPU-minutes."]}}